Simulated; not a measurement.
{"formula": "Ba(VO)2(PO4)2", "space_group": "P2_1/c", "property": "Bader charges", "method": {"name": "r²SCAN+U (U = 1 eV on V), with Bader's analysis of the density", "program": "our DFT code", "known_error": "In our tests on over 100 crystals, our DFT code's and VASP's mean charges of an element differed by 0.01 e in the median, and by about 0.3 e at most, in perchlorates, where our DFT code's match a calculation with all the electrons."}, "notes": ["Sites are numbered by element in the order of the structure's list, and are given only where an element's atoms differ by 0.05 e or more.", "A Bader charge is not an oxidation state: in a salt it's usually smaller, and in an alloy it also counts how the atoms share the space.", "Our own script averages the atoms' charges, and gives any maximum of the density on a bond between two like atoms of a non-metal or metalloid to those atoms.", "The remaining notes are on the crystal's structure and ground state.", "r²SCAN+U can choose the wrong magnetic order, or give one to a crystal that really has none.", "A U can give moments to a compound with one d electron that really has none, as it does the metal SrVO₃, and VO₂, whose ions really pair."], "values": {"mean_charges_e": {"Ba": 1.72, "V": 2.19, "P": 3.88, "O": -1.39}, "charges_of_unlike_sites_e": {"O1": -1.51, "O2": -1.5, "O3": -0.9, "O4": -0.93, "O5": -1.51, "O6": -1.5, "O7": -1.5, "O8": -1.49, "O9": -1.49, "O10": -1.53}, "mean_basin_volumes_Å3": {"Ba": 24.7, "V": 7.7, "P": 2.8, "O": 14.9}}, "structure": {"cell": {"a": 5.238, "b": 9.218, "c": 16.266, "beta": 92.77}, "sites": [["Ba", "4e", -0.0026, 0.2037, 0.1825], ["V", "4e", 0.1224, 0.684, 0.5639], ["V", "4e", 0.4567, 0.048, 0.3419], ["P", "4e", 0.3805, 0.094, 0.8299], ["P", "4e", 0.3885, 0.2031, 0.5255], ["O", "4e", 0.1368, 0.0713, 0.8779], ["O", "4e", 0.1511, 0.1958, 0.0248], ["O", "4e", 0.1698, 0.6708, 0.117], ["O", "4e", 0.1952, 0.5223, 0.8027], ["O", "4e", 0.347, 0.5152, 0.2585], ["O", "4e", 0.3553, 0.7141, 0.4728], ["O", "4e", 0.3614, 0.1042, 0.4512], ["O", "4e", 0.3739, 0.5569, 0.6195], ["O", "4e", 0.3746, 0.1239, 0.6091], ["O", "4e", 0.3907, 0.2506, 0.2958]], "relaxed_in": "r²SCAN+U (U = 1 eV on V)", "starting_structure": "a measured one from the Crystallography Open Database"}, "ground_state": {"method": "r²SCAN+U", "program": "our DFT code", "energy_above_hull_meV_per_atom": 6, "magnetic_order": "antiferromagnetic"}, "run_times": {"this_property": ["Our DFT code, r²SCAN+U single point with Bader charges (120 atoms, 24 k-points, spin-polarised): 3.1 min on 32 vCPUs (AMD EPYC)."]}}